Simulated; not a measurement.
{"formula": "SrNi2Ge2", "space_group": "I4/mmm", "property": "optical response and colour of a metal", "method": {"name": "r²SCAN", "program": "dft", "known_error": "In our tests on 21 metals, its reflectance near 633 nm missed the measured one by 4 percentage points in the median, but by 19 to 28 in copper, TiN and AuAl₂, and in an earlier test by 38 in VN."}, "notes": ["The spectrum is that of independent particles, without local fields or spin–orbit coupling. The free electrons' damping isn't calculated, but taken as 0.1 eV. The transitions between bands are smeared by 0.1 eV, and their lifetimes, which would smooth peaks and dips, are left out.", "A reflectance is a flat surface's at normal incidence, and the colour is that of its mirror reflection in daylight. They and ε are means over polarisations. The film is free-standing and has that mean ε, and the sunlight is AM1.5G. The sphere is far smaller than the wavelength, and a value for a range is a mean over photon energy. The dip is the lowest clear local minimum from 390 to 750 nm, and its place is only rough.", "The lowest plasmon is taken as the first energy at which ε₁ rises through zero with an ε₂ under 2, or under 5 if that zero is sharp. The strongest peak of energy loss can lie far higher. Over 8 eV ε₁ often grazes zero, so the plasmon can be many eV wide, and another zero could have counted. Its energy hasn't been tested against measurement."], "values": {"unscreened_plasma_energy_of_free_electrons_eV": 5.18, "least_unscreened_plasma_energy_over_polarisations_eV": 4.66, "polarisation_of_plasmon_and_onset": "across c", "lowest_plasmon_eV": 14.49, "interband_onset_eV": null, "reflectance_percent": {"450 nm": 46, "550 nm": 43, "633 nm": 37, "650 nm": 37}, "permittivity_at_633_nm": {"ε1": 2.0, "ε2": 9.3}, "dip_in_reflectance": {"wavelength_nm": 650, "reflectance_percent": 37}, "interband_ε2": {"0.5 eV": 31, "0.75 eV": 16, "1 eV": 13, "1.25 eV": 12, "1.5 eV": 12, "2 eV": 9.4, "3 eV": 8.1, "5 eV": 7.4}, "colour_CIELAB": {"L*": 71, "a*": -4, "b*": -4, "C*": 5}, "sunlight_absorbed_by_an_opaque_piece_percent": 45, "daylight_through_a_10_nm_film_percent": 36, "width_of_hyperbolic_range_eV": 0.0, "absorption_of_a_small_sphere_in_water_um2_per_um3": {"400 to 700 nm": 22, "700 to 1350 nm": 11}, "mean_interband_ε2_from_800_to_2500_nm": 15}, "structure": {"cell": {"a": 4.15, "c": 10.358}, "sites": [["Sr", "2a", 0, 0, 0], ["Ni", "4d", 0, 0.5, 0.25], ["Ge", "4e", 0, 0, 0.357]], "relaxed_in": "r²SCAN", "starting_structure": "a calculated one from the Materials Project"}, "ground_state": {"method": "r²SCAN", "program": "dft", "energy_above_hull_meV_per_atom": 0, "magnetic_order": "none"}, "notes_on_the_results": {"notes": ["The free electrons' plasma energy is 5.18 eV (5.4 across c and 4.7 along c). The plasmon is given for light polarised across c, where the crystal conducts best. That polarisation's ε₁ first rises through zero at 1.87 eV, but with an ε₂ of 10 that is too damped to count as a plasmon. The lowest zero that is sharp, or has little loss, is the plasmon at 14.49 eV.", "Up to 8 eV, the mean ε₂ of the transitions between bands has local peaks of 13 at 2.4 eV and 6.6 at 7.4 eV. For light polarised across c, the ε₂ of the transitions between bands is already over 1 at 0.3 eV, the lowest energy that is looked at, so no onset is given. A clear window, in which it stays under 1 just above the plasmon, is looked for only where the plasmon lies under 5 eV.", "At 633 nm, by axis, ε is 1.2 + 10i across c and 3.7 + 7.2i along c. Depending on the polarisation, it reflects 41% across c and 30% along c, a contrast of 10 points by the unrounded values.", "Between 0.5 and 5 eV, a small sphere of it in water absorbs with its most prominent peak at 1.72 eV, where its cross-section for each volume is 22 μm² per μm³ and ε is −2.3 + 5.8i for the polarisation that absorbs most. By 5 eV that cross-section has risen further, to 55. The sphere's plasmon needs ε₁ near −3.5 and a small ε₂.", "From 2.44 eV to 3.65 eV, ε₁ is negative for one polarisation and positive for another, and that is the widest of several such stretches. But to count as hyperbolic it has to be larger in size than ε₂ in both, and no such range is 0.05 eV wide. Within that stretch it comes nearest at 2.97 eV, where ε is −2.4 + 9.1i across c and 1.8 + 6.9i along c."]}, "run_times": {"this_property": ["r²SCAN single point with independent-particle optics (5 atoms, 864 k-points, 42 empty bands): 6.6 min on 4 vCPUs (Intel Xeon)."]}}